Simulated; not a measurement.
{"formula": "LiBaPt2Sn2", "space_group": "P-3m1", "property": "optical response and colour of a metal", "method": {"name": "r²SCAN", "program": "dft", "known_error": "In our tests on 21 metals, its reflectance near 633 nm missed the measured one by 4 percentage points in the median, but by 19 to 28 in copper, TiN and AuAl₂, and in an earlier test by 38 in VN."}, "notes": ["The spectrum is that of independent particles, without local fields or spin–orbit coupling. The free electrons' damping isn't calculated, but taken as 0.1 eV. The transitions between bands are smeared by 0.1 eV, and their lifetimes, which would smooth peaks and dips, are left out.", "A reflectance is a flat surface's at normal incidence, and the colour is that of its mirror reflection in daylight. They and ε are means over polarisations. The film is free-standing and has that mean ε, and the sunlight is AM1.5G. The sphere is far smaller than the wavelength, and a value for a range is a mean over photon energy. The dip is the lowest clear local minimum from 390 to 750 nm, and its place is only rough.", "The lowest plasmon is taken as the first energy at which ε₁ rises through zero with an ε₂ under 2, or under 5 if that zero is sharp. The strongest peak of energy loss can lie far higher. Over 8 eV ε₁ often grazes zero, so the plasmon can be many eV wide, and another zero could have counted. Its energy hasn't been tested against measurement."], "values": {"unscreened_plasma_energy_of_free_electrons_eV": 4.95, "least_unscreened_plasma_energy_over_polarisations_eV": 1.28, "polarisation_of_plasmon_and_onset": "across c", "lowest_plasmon_eV": 11.44, "interband_onset_eV": null, "reflectance_percent": {"450 nm": 42, "550 nm": 59, "633 nm": 59, "650 nm": 57}, "permittivity_at_633_nm": {"ε1": -1.4, "ε2": 12}, "dip_in_reflectance": {"wavelength_nm": 670, "reflectance_percent": 55}, "interband_ε2": {"0.5 eV": 17, "0.75 eV": 9.2, "1 eV": 18, "1.25 eV": 16, "1.5 eV": 13, "2 eV": 12, "3 eV": 7.3, "5 eV": 6.3}, "plasmonic_quality_−ε1/ε2_at_633_nm": 0.12, "colour_CIELAB": {"L*": 80, "a*": 1, "b*": 16, "C*": 16}, "sunlight_absorbed_by_an_opaque_piece_percent": 40, "daylight_through_a_10_nm_film_percent": 40, "width_of_hyperbolic_range_eV": 0.59, "absorption_of_a_small_sphere_in_water_um2_per_um3": {"400 to 700 nm": 27, "700 to 1350 nm": 5.1}, "mean_interband_ε2_from_800_to_2500_nm": 14}, "structure": {"cell": {"a": 4.607, "c": 7.773}, "sites": [["Li", "1a", 0, 0, 0], ["Ba", "1b", 0, 0, 0.5], ["Pt", "2d", "1/3", "2/3", 0.1801], ["Sn", "2d", "1/3", "2/3", 0.8281]], "relaxed_in": "r²SCAN", "starting_structure": "a calculated one from the Alexandria database"}, "ground_state": {"method": "r²SCAN", "program": "dft", "energy_above_hull_meV_per_atom": 7, "magnetic_order": "none"}, "notes_on_the_results": {"notes": ["The free electrons' plasma energy is 4.95 eV (6.0 across c and 1.3 along c). The plasmon is given for light polarised across c, where the crystal conducts best. That polarisation's ε₁ first rises through zero at 2.57 eV, but with an ε₂ of 5.4 that is too damped to count as a plasmon. The lowest zero that is sharp, or has little loss, is the plasmon at 11.44 eV.", "Up to 8 eV, the mean ε₂ of the transitions between bands has local peaks of 19 at 1.1 eV and 4.7 at 6.5 eV. For light polarised across c, the ε₂ of the transitions between bands is already over 1 at 0.3 eV, the lowest energy that is looked at, so no onset is given. A clear window, in which it stays under 1 just above the plasmon, is looked for only where the plasmon lies under 5 eV.", "At 633 nm, by axis, ε is −9.2 + 10i across c and 14 + 16i along c. Depending on the polarisation, it reflects 66% across c and 45% along c, a contrast of 21 points.", "Between 0.5 and 5 eV, a small sphere of it in water absorbs with its most prominent peak at 2.36 eV, where its cross-section for each volume is 47 μm² per μm³ and ε is −3.5 + 3.8i for the polarisation that absorbs most. By 5 eV that cross-section has risen further, to 70. The sphere's plasmon needs ε₁ near −3.5 and a small ε₂.", "From 0.41 eV to 1.00 eV the crystal is hyperbolic: ε₁ is negative for one polarisation and positive for another, and in both larger in size than ε₂. The loss matters least at 0.68 eV, where ε is −75 + 20i across c and 19 + 6.4i along c. Its lower end is set by the positive ε₁, and just beyond it ε is 9.6 + 10i along c. Its upper end is set by the negative ε₁, and just beyond it ε is −26 + 26i across c. The next widest such range is from 1.08 to 1.30 eV."]}, "run_times": {"this_property": ["r²SCAN single point with independent-particle optics (6 atoms, 450 k-points, 96 bands, k·p interpolation between the k-points): 53 s on 4 vCPUs (Intel Xeon)."]}}